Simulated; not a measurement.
{"formula": "FeCoGa2", "space_group": "P4/mmm", "property": "magnetocrystalline anisotropy and orbital moments", "method": {"name": "r²SCAN with spin–orbit coupling, in the projected form, by second variation, summed by tetrahedra", "program": "dft", "known_error": "On 20 ferromagnetic metals in our tests, given their measured structures and orders, it had the measured easy direction for 16 and the anisotropy constant within a factor of two for 10, but another order can reverse its sign. r²SCAN has no unique form for spins that can tilt. On 60 random magnets with small cells, in the DFT code but with smearing, older PAW data and coarser k-meshes, the spin–orbit part in its multicollinear form, which we trust less, differed from the projected form's by a median of 21%, and had the other sign for 6. In the projected form, second variation came within 10% of self-consistent runs for 56 of the 58 of those that had both."}, "notes": ["The anisotropy is for 0 K, and includes the dipolar energy. We haven't tested the orbital moments against measurements.", "The remaining notes are on the crystal's structure and ground state.", "r²SCAN puts the magnetic metals Cr, Fe and Co too low in energy beside many of their compounds, so one that has been made can seem unstable, most of all where that element is among its competing phases.", "r²SCAN can give a metal moments that are too large, or that the real one lacks, and can choose the wrong order."], "caution": "Some of these results are doubtful; see the notes after them.", "structure": {"cell": {"a": 4.188, "c": 2.751}, "sites": [["Fe", "1a", 0, 0, 0], ["Co", "1c", 0.5, 0.5, 0], ["Ga", "2e", 0, 0.5, 0.5]], "relaxed_in": "r²SCAN", "starting_structure": "a calculated one from the Open Quantum Materials Database"}, "values": {"anisotropy_constant_MJ_per_m3": 0.32, "anisotropy_energy_meV_per_magnetic_atom": 0.095, "easy_axis": "c", "direction_is_clear_of_the_k_point_error": true, "orbital_moments_μB": {"spins along c": {"Fe": 0.047}, "spins along [110]": {"Fe": 0.05}}}, "ground_state": {"method": "r²SCAN", "program": "dft", "energy_above_hull_meV_per_atom": 128, "magnetic_order": "antiferromagnetic"}, "notes_on_the_results": {"notes": ["In the calculated order, spins are parallel out to 2.75 Å, and opposed in all of the Fe–Fe pairs at 4.19 Å and in all at 5.01 Å. The real crystal's pattern can be another.", "Spin–orbit coupling is added to the collinear state by second variation. In r²SCAN the spin moments within atomic spheres are Fe ±2.30 μB.", "The easiest direction is c. Spins along [110] cost 0.095 meV per magnetic atom more, and along [1 −1 0], the hardest, 0.095. The barrier between the first two is K = 0.316 MJ/m³, to within about 0.026 from the k-points and how they are summed. The order has less symmetry than the crystal, and these directions are for one of its domains.", "In meV per magnetic atom, the energy along [110] less that along c is made of +0.054 from spin–orbit coupling in second variation with smearing, +0.000 from removing the smearing and +0.040 from the dipolar fields between the atoms (without a sample's shape). Half the change in each element's spin–orbit energy is Fe +0.125, Co −0.115, Ga +0.039. That splits what two elements cause together equally between them, and would add up to the first part if second order were exact.", "Orbital moments are means over a site's atoms, projected on orthogonalised (Löwdin) atomic orbitals, in second variation, and positive where parallel to the atom's spin.", "The elements' parts nearly cancel, so second variation may be far off a self-consistent result.", "The dipolar part is summed over the spin density of the run without spin–orbit coupling. It leaves out each atom's field on itself, taking an atom to be all the points that lie nearest to it. With touching spheres as the atoms, it would be +0.038 meV per magnetic atom, in place of +0.040.", "In its projected form, r²SCAN sees the spin density only along the direction that is being tested, so a tilt of the spins away from that direction has no exchange field.", "The finest k-mesh has 4,000 points. The directions' energies are summed on it by tetrahedra, which have no smearing but converge more slowly with the k-mesh. The density, the spin and orbital moments and the elements' shares have a Gaussian smearing of 0.1 eV. The PAW data and the cutoff, of 561 eV, are the defaults of the DFT code.", "The remaining notes are on the crystal's structure and ground state.", "Another structure of this formula, one from the Materials Project in space group P4/mmm too but with its atoms arranged differently, lies 35 meV per atom below the crystal."]}, "run_times": {"this_property": ["r²SCAN single point (8 atoms, 500 k-points, spin-polarised): 28 s on 4 vCPUs (Intel Xeon).", "NumPy and SciPy, dipolar sum over the spin density: 4 s on 4 vCPUs (Intel Xeon).", "r²SCAN single point with force-theorem magnetic anisotropy, continued from the converged state (8 atoms, 500 k-points, 4,000-point k-mesh for the non-self-consistent bands, spin-polarised): 4.8 min on 4 vCPUs (Intel Xeon).", "Together these used 21 vCPU-minutes."]}}